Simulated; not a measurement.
{"series": "A molecule breaks one of a surface atom's bonds (the etchant: HCl; the proton's relay: none; the surface: Si(100)-(2×1), with one H on each dimer atom; the site: 1; the atom's end groups: H; the atom's bonds to the solid: 3; the strain, in %: 2; the kind of bond: one to the solid)", "what_changes": "the bond", "about": "These values are gathered from the members' own records, and the series may have further members that aren't given here. A pair of members is compared in the methods that have both. The methods disagree on it if two put it in opposite orders, each by more than any stated margin, and it's otherwise too close to tell if one is within that margin. Signs are counted likewise. A percentage is null where the mean size is within the margin. Agreement between methods doesn't show that they're right.", "quantities": [{"quantity": "the barrier from the lowest earlier minimum on the surface to the saddle, in eV", "methods_and_checks": ["Plane-wave PAW DFT on slabs in VASP 6.6.1, with no zero-point terms. A learned potential proposed the structures, r²SCAN+rVV10 converged them, and any other method is a single point on those. Where 17 saddles from the same search were set against experiments, mostly for small molecules on silicon and metals, r²SCAN+rVV10's energy from the gas was off by 0.38 eV on average (70% of their mean size), and too low in 16. Against seven measured activation energies of eliminations from silanes, halodisilanes and germanes in the gas, r²SCAN+rVV10 with zero-point terms was off by 0.18 eV on average (8%), and missed our mark on the changes between like reactions (0.28 eV off, or about 100% of their mean size). On those molecules ωB97M-V (7%) and CCSD(T) (5%) met our marks. The highest step of one atom's removal didn't predict the measured activation energies of eight whole etches of Si and SiO₂, and missed our mark. Three of those, all by halogens or their atoms, had a stage for which no path to a stable product was found, and the other five were off by 0.8 eV on average (about 80%). These checks, and any counts of repeated searches, are from calculations in our DFT code, another code. The quickest 26 of 28 steps that were searched afresh in both codes had the same sort of outcome, though in one a search found only a part of the path. Their r²SCAN+rVV10 barriers and other energies differed by a mean 0.018 eV (under 2%), and by at most 0.05 eV but for two reaction energies (0.13 and 0.28 eV), whose searches probably found different products. The other 2 weren't compared. RPBE has no dispersion term, so can put a state that dispersion binds, as it does a large adsorbed molecule, far too high. The methods' agreement is therefore also counted without it. A value “on a cluster” is a hybrid's on the slab, corrected to the named method on a cluster that is cut from it, and so isn't independent of that hybrid's."], "members": [{"member": "to *Si (a back bond)", "note": "Its own record lists a doubt.", "r²SCAN+rVV10": 1.26, "CCSD(T) on a cluster": 1.51, "HSE06-D3(BJ)": 1.35, "rev-vdW-DF2": 1.15, "RPBE": 1.49, "ωB97M-V on a cluster": 1.41}, {"member": "to *SiH (a dimer bond)", "note": "Its own record lists a doubt.", "r²SCAN+rVV10": 1.37, "CCSD(T) on a cluster": 1.67, "HSE06-D3(BJ)": 1.51, "rev-vdW-DF2": 1.26, "RPBE": 1.44, "ωB97M-V on a cluster": 1.59}], "agreement": {"margin": 0.03, "all methods but CCSD(T) on a cluster and RPBE and ωB97M-V on a cluster": {"on_each_member's_sign": {"agree": 2, "disagree": 0}, "on_each_pair's_order": {"agree": 1, "disagree": 0}}, "all methods": {"on_each_member's_sign": {"agree": 2, "disagree": 0}, "on_each_pair's_order": {"agree": 0, "disagree": 1}}, "HSE06-D3(BJ) against r²SCAN+rVV10": {"on_each_member's_sign": {"agree": 2, "disagree": 0}, "on_each_pair's_order": {"agree": 1, "disagree": 0}, "mean_difference": 0.115, "mean_absolute_difference_as_percent_of_the_mean_size": 8.7, "mean_absolute_difference_in_changes_between_members_as_percent_of_their_mean_size": 45.5}, "rev-vdW-DF2 against r²SCAN+rVV10": {"on_each_member's_sign": {"agree": 2, "disagree": 0}, "on_each_pair's_order": {"agree": 1, "disagree": 0}, "mean_difference": -0.11, "mean_absolute_difference_as_percent_of_the_mean_size": 8.4, "mean_absolute_difference_in_changes_between_members_as_percent_of_their_mean_size": 0.0}, "CCSD(T) on a cluster against r²SCAN+rVV10": {"on_each_member's_sign": {"agree": 2, "disagree": 0}, "on_each_pair's_order": {"agree": 1, "disagree": 0}, "mean_difference": 0.275, "mean_absolute_difference_as_percent_of_the_mean_size": 20.9, "mean_absolute_difference_in_changes_between_members_as_percent_of_their_mean_size": 45.5}, "RPBE against r²SCAN+rVV10": {"on_each_member's_sign": {"agree": 2, "disagree": 0}, "on_each_pair's_order": {"agree": 0, "disagree": 1}, "mean_difference": 0.15, "mean_absolute_difference_as_percent_of_the_mean_size": 11.4, "mean_absolute_difference_in_changes_between_members_as_percent_of_their_mean_size": 145.5}, "ωB97M-V on a cluster against r²SCAN+rVV10": {"on_each_member's_sign": {"agree": 2, "disagree": 0}, "on_each_pair's_order": {"agree": 1, "disagree": 0}, "mean_difference": 0.185, "mean_absolute_difference_as_percent_of_the_mean_size": 14.1, "mean_absolute_difference_in_changes_between_members_as_percent_of_their_mean_size": 63.6}}}, {"quantity": "the largest rise on the whole way from the reactants to the products, any desorption included, in eV", "methods_and_checks": ["Plane-wave PAW DFT on slabs in VASP 6.6.1, with no zero-point terms. A learned potential proposed the structures, r²SCAN+rVV10 converged them, and any other method is a single point on those. Where 17 saddles from the same search were set against experiments, mostly for small molecules on silicon and metals, r²SCAN+rVV10's energy from the gas was off by 0.38 eV on average (70% of their mean size), and too low in 16. Against seven measured activation energies of eliminations from silanes, halodisilanes and germanes in the gas, r²SCAN+rVV10 with zero-point terms was off by 0.18 eV on average (8%), and missed our mark on the changes between like reactions (0.28 eV off, or about 100% of their mean size). On those molecules ωB97M-V (7%) and CCSD(T) (5%) met our marks. The highest step of one atom's removal didn't predict the measured activation energies of eight whole etches of Si and SiO₂, and missed our mark. Three of those, all by halogens or their atoms, had a stage for which no path to a stable product was found, and the other five were off by 0.8 eV on average (about 80%). These checks, and any counts of repeated searches, are from calculations in our DFT code, another code. The quickest 26 of 28 steps that were searched afresh in both codes had the same sort of outcome, though in one a search found only a part of the path. Their r²SCAN+rVV10 barriers and other energies differed by a mean 0.018 eV (under 2%), and by at most 0.05 eV but for two reaction energies (0.13 and 0.28 eV), whose searches probably found different products. The other 2 weren't compared. RPBE has no dispersion term, so can put a state that dispersion binds, as it does a large adsorbed molecule, far too high. The methods' agreement is therefore also counted without it. A value “on a cluster” is a hybrid's on the slab, corrected to the named method on a cluster that is cut from it, and so isn't independent of that hybrid's."], "members": [{"member": "to *Si (a back bond)", "note": "Its own record lists a doubt.", "r²SCAN+rVV10": 1.26, "CCSD(T) on a cluster": 1.51, "HSE06-D3(BJ)": 1.35, "rev-vdW-DF2": 1.15, "RPBE": 1.64, "ωB97M-V on a cluster": 1.41}, {"member": "to *SiH (a dimer bond)", "note": "Its own record lists a doubt.", "r²SCAN+rVV10": 1.37, "CCSD(T) on a cluster": 1.67, "HSE06-D3(BJ)": 1.51, "rev-vdW-DF2": 1.26, "RPBE": 1.6, "ωB97M-V on a cluster": 1.59}], "agreement": {"margin": 0.03, "all methods but CCSD(T) on a cluster and RPBE and ωB97M-V on a cluster": {"on_each_member's_sign": {"agree": 2, "disagree": 0}, "on_each_pair's_order": {"agree": 1, "disagree": 0}}, "all methods": {"on_each_member's_sign": {"agree": 2, "disagree": 0}, "on_each_pair's_order": {"agree": 0, "disagree": 1}}, "HSE06-D3(BJ) against r²SCAN+rVV10": {"on_each_member's_sign": {"agree": 2, "disagree": 0}, "on_each_pair's_order": {"agree": 1, "disagree": 0}, "mean_difference": 0.115, "mean_absolute_difference_as_percent_of_the_mean_size": 8.7, "mean_absolute_difference_in_changes_between_members_as_percent_of_their_mean_size": 45.5}, "rev-vdW-DF2 against r²SCAN+rVV10": {"on_each_member's_sign": {"agree": 2, "disagree": 0}, "on_each_pair's_order": {"agree": 1, "disagree": 0}, "mean_difference": -0.11, "mean_absolute_difference_as_percent_of_the_mean_size": 8.4, "mean_absolute_difference_in_changes_between_members_as_percent_of_their_mean_size": 0.0}, "CCSD(T) on a cluster against r²SCAN+rVV10": {"on_each_member's_sign": {"agree": 2, "disagree": 0}, "on_each_pair's_order": {"agree": 1, "disagree": 0}, "mean_difference": 0.275, "mean_absolute_difference_as_percent_of_the_mean_size": 20.9, "mean_absolute_difference_in_changes_between_members_as_percent_of_their_mean_size": 45.5}, "RPBE against r²SCAN+rVV10": {"on_each_member's_sign": {"agree": 2, "disagree": 0}, "on_each_pair's_order": {"agree": 0, "disagree": 1}, "mean_difference": 0.305, "mean_absolute_difference_as_percent_of_the_mean_size": 23.2, "mean_absolute_difference_in_changes_between_members_as_percent_of_their_mean_size": 136.4}, "ωB97M-V on a cluster against r²SCAN+rVV10": {"on_each_member's_sign": {"agree": 2, "disagree": 0}, "on_each_pair's_order": {"agree": 1, "disagree": 0}, "mean_difference": 0.185, "mean_absolute_difference_as_percent_of_the_mean_size": 14.1, "mean_absolute_difference_in_changes_between_members_as_percent_of_their_mean_size": 63.6}}}, {"quantity": "the saddle's energy from the gas, in eV", "methods_and_checks": ["Plane-wave PAW DFT on slabs in VASP 6.6.1, with no zero-point terms. A learned potential proposed the structures, r²SCAN+rVV10 converged them, and any other method is a single point on those. Where 17 saddles from the same search were set against experiments, mostly for small molecules on silicon and metals, r²SCAN+rVV10's energy from the gas was off by 0.38 eV on average (70% of their mean size), and too low in 16. Against seven measured activation energies of eliminations from silanes, halodisilanes and germanes in the gas, r²SCAN+rVV10 with zero-point terms was off by 0.18 eV on average (8%), and missed our mark on the changes between like reactions (0.28 eV off, or about 100% of their mean size). On those molecules ωB97M-V (7%) and CCSD(T) (5%) met our marks. The highest step of one atom's removal didn't predict the measured activation energies of eight whole etches of Si and SiO₂, and missed our mark. Three of those, all by halogens or their atoms, had a stage for which no path to a stable product was found, and the other five were off by 0.8 eV on average (about 80%). These checks, and any counts of repeated searches, are from calculations in our DFT code, another code. The quickest 26 of 28 steps that were searched afresh in both codes had the same sort of outcome, though in one a search found only a part of the path. Their r²SCAN+rVV10 barriers and other energies differed by a mean 0.018 eV (under 2%), and by at most 0.05 eV but for two reaction energies (0.13 and 0.28 eV), whose searches probably found different products. The other 2 weren't compared. RPBE has no dispersion term, so can put a state that dispersion binds, as it does a large adsorbed molecule, far too high. The methods' agreement is therefore also counted without it. A value “on a cluster” is a hybrid's on the slab, corrected to the named method on a cluster that is cut from it, and so isn't independent of that hybrid's."], "members": [{"member": "to *Si (a back bond)", "note": "Its own record lists a doubt.", "r²SCAN+rVV10": 1.07, "CCSD(T) on a cluster": 1.32, "HSE06-D3(BJ)": 1.11, "rev-vdW-DF2": 0.94, "RPBE": 1.64, "ωB97M-V on a cluster": 1.2}, {"member": "to *SiH (a dimer bond)", "note": "Its own record lists a doubt.", "r²SCAN+rVV10": 1.17, "CCSD(T) on a cluster": 1.46, "HSE06-D3(BJ)": 1.27, "rev-vdW-DF2": 1.05, "RPBE": 1.6, "ωB97M-V on a cluster": 1.38}], "agreement": {"margin": 0.03, "all methods but CCSD(T) on a cluster and RPBE and ωB97M-V on a cluster": {"on_each_member's_sign": {"agree": 2, "disagree": 0}, "on_each_pair's_order": {"agree": 1, "disagree": 0}}, "all methods": {"on_each_member's_sign": {"agree": 2, "disagree": 0}, "on_each_pair's_order": {"agree": 0, "disagree": 1}}, "HSE06-D3(BJ) against r²SCAN+rVV10": {"on_each_member's_sign": {"agree": 2, "disagree": 0}, "on_each_pair's_order": {"agree": 1, "disagree": 0}, "mean_difference": 0.07, "mean_absolute_difference_as_percent_of_the_mean_size": 6.3, "mean_absolute_difference_in_changes_between_members_as_percent_of_their_mean_size": 60.0}, "rev-vdW-DF2 against r²SCAN+rVV10": {"on_each_member's_sign": {"agree": 2, "disagree": 0}, "on_each_pair's_order": {"agree": 1, "disagree": 0}, "mean_difference": -0.125, "mean_absolute_difference_as_percent_of_the_mean_size": 11.2, "mean_absolute_difference_in_changes_between_members_as_percent_of_their_mean_size": 10.0}, "CCSD(T) on a cluster against r²SCAN+rVV10": {"on_each_member's_sign": {"agree": 2, "disagree": 0}, "on_each_pair's_order": {"agree": 1, "disagree": 0}, "mean_difference": 0.27, "mean_absolute_difference_as_percent_of_the_mean_size": 24.1, "mean_absolute_difference_in_changes_between_members_as_percent_of_their_mean_size": 40.0}, "RPBE against r²SCAN+rVV10": {"on_each_member's_sign": {"agree": 2, "disagree": 0}, "on_each_pair's_order": {"agree": 0, "disagree": 1}, "mean_difference": 0.5, "mean_absolute_difference_as_percent_of_the_mean_size": 44.6, "mean_absolute_difference_in_changes_between_members_as_percent_of_their_mean_size": 140.0}, "ωB97M-V on a cluster against r²SCAN+rVV10": {"on_each_member's_sign": {"agree": 2, "disagree": 0}, "on_each_pair's_order": {"agree": 1, "disagree": 0}, "mean_difference": 0.17, "mean_absolute_difference_as_percent_of_the_mean_size": 15.2, "mean_absolute_difference_in_changes_between_members_as_percent_of_their_mean_size": 80.0}}}, {"quantity": "the adsorption energy, in eV", "methods_and_checks": ["Plane-wave PAW DFT on slabs in VASP 6.6.1, with no zero-point terms. A learned potential proposed the structures, r²SCAN+rVV10 converged them, and any other method is a single point on those. Where 17 saddles from the same search were set against experiments, mostly for small molecules on silicon and metals, r²SCAN+rVV10's energy from the gas was off by 0.38 eV on average (70% of their mean size), and too low in 16. Against seven measured activation energies of eliminations from silanes, halodisilanes and germanes in the gas, r²SCAN+rVV10 with zero-point terms was off by 0.18 eV on average (8%), and missed our mark on the changes between like reactions (0.28 eV off, or about 100% of their mean size). On those molecules ωB97M-V (7%) and CCSD(T) (5%) met our marks. The highest step of one atom's removal didn't predict the measured activation energies of eight whole etches of Si and SiO₂, and missed our mark. Three of those, all by halogens or their atoms, had a stage for which no path to a stable product was found, and the other five were off by 0.8 eV on average (about 80%). These checks, and any counts of repeated searches, are from calculations in our DFT code, another code. The quickest 26 of 28 steps that were searched afresh in both codes had the same sort of outcome, though in one a search found only a part of the path. Their r²SCAN+rVV10 barriers and other energies differed by a mean 0.018 eV (under 2%), and by at most 0.05 eV but for two reaction energies (0.13 and 0.28 eV), whose searches probably found different products. The other 2 weren't compared. RPBE has no dispersion term, so can put a state that dispersion binds, as it does a large adsorbed molecule, far too high. The methods' agreement is therefore also counted without it. A value “on a cluster” is a hybrid's on the slab, corrected to the named method on a cluster that is cut from it, and so isn't independent of that hybrid's."], "members": [{"member": "to *Si (a back bond)", "note": "Its own record lists a doubt.", "r²SCAN+rVV10": -0.2, "CCSD(T) on a cluster": -0.19, "HSE06-D3(BJ)": -0.24, "rev-vdW-DF2": -0.21, "RPBE": 0.15, "ωB97M-V on a cluster": -0.21}, {"member": "to *SiH (a dimer bond)", "note": "Its own record lists a doubt.", "r²SCAN+rVV10": -0.2, "CCSD(T) on a cluster": -0.2, "HSE06-D3(BJ)": -0.24, "rev-vdW-DF2": -0.21, "RPBE": 0.15, "ωB97M-V on a cluster": -0.21}], "agreement": {"margin": 0.03, "all methods but CCSD(T) on a cluster and RPBE and ωB97M-V on a cluster": {"on_each_member's_sign": {"agree": 2, "disagree": 0}, "on_each_pair's_order": {"agree": 0, "disagree": 0, "too_close_to_tell": 1}}, "all methods": {"on_each_member's_sign": {"agree": 0, "disagree": 2}, "on_each_pair's_order": {"agree": 0, "disagree": 0, "too_close_to_tell": 1}}, "HSE06-D3(BJ) against r²SCAN+rVV10": {"on_each_member's_sign": {"agree": 2, "disagree": 0}, "on_each_pair's_order": {"agree": 0, "disagree": 0, "too_close_to_tell": 1}, "mean_difference": -0.04, "mean_absolute_difference_as_percent_of_the_mean_size": 20.0, "mean_absolute_difference_in_changes_between_members_as_percent_of_their_mean_size": null}, "rev-vdW-DF2 against r²SCAN+rVV10": {"on_each_member's_sign": {"agree": 2, "disagree": 0}, "on_each_pair's_order": {"agree": 0, "disagree": 0, "too_close_to_tell": 1}, "mean_difference": -0.01, "mean_absolute_difference_as_percent_of_the_mean_size": 5.0, "mean_absolute_difference_in_changes_between_members_as_percent_of_their_mean_size": null}, "CCSD(T) on a cluster against r²SCAN+rVV10": {"on_each_member's_sign": {"agree": 2, "disagree": 0}, "on_each_pair's_order": {"agree": 0, "disagree": 0, "too_close_to_tell": 1}, "mean_difference": 0.005, "mean_absolute_difference_as_percent_of_the_mean_size": 2.5, "mean_absolute_difference_in_changes_between_members_as_percent_of_their_mean_size": null}, "RPBE against r²SCAN+rVV10": {"on_each_member's_sign": {"agree": 0, "disagree": 2}, "on_each_pair's_order": {"agree": 0, "disagree": 0, "too_close_to_tell": 1}, "mean_difference": 0.35, "mean_absolute_difference_as_percent_of_the_mean_size": 175.0, "mean_absolute_difference_in_changes_between_members_as_percent_of_their_mean_size": null}, "ωB97M-V on a cluster against r²SCAN+rVV10": {"on_each_member's_sign": {"agree": 2, "disagree": 0}, "on_each_pair's_order": {"agree": 0, "disagree": 0, "too_close_to_tell": 1}, "mean_difference": -0.01, "mean_absolute_difference_as_percent_of_the_mean_size": 5.0, "mean_absolute_difference_in_changes_between_members_as_percent_of_their_mean_size": null}}}, {"quantity": "the reaction energy, in eV", "methods_and_checks": ["Plane-wave PAW DFT on slabs in VASP 6.6.1, with no zero-point terms. A learned potential proposed the structures, r²SCAN+rVV10 converged them, and any other method is a single point on those. Where 17 saddles from the same search were set against experiments, mostly for small molecules on silicon and metals, r²SCAN+rVV10's energy from the gas was off by 0.38 eV on average (70% of their mean size), and too low in 16. Against seven measured activation energies of eliminations from silanes, halodisilanes and germanes in the gas, r²SCAN+rVV10 with zero-point terms was off by 0.18 eV on average (8%), and missed our mark on the changes between like reactions (0.28 eV off, or about 100% of their mean size). On those molecules ωB97M-V (7%) and CCSD(T) (5%) met our marks. The highest step of one atom's removal didn't predict the measured activation energies of eight whole etches of Si and SiO₂, and missed our mark. Three of those, all by halogens or their atoms, had a stage for which no path to a stable product was found, and the other five were off by 0.8 eV on average (about 80%). These checks, and any counts of repeated searches, are from calculations in our DFT code, another code. The quickest 26 of 28 steps that were searched afresh in both codes had the same sort of outcome, though in one a search found only a part of the path. Their r²SCAN+rVV10 barriers and other energies differed by a mean 0.018 eV (under 2%), and by at most 0.05 eV but for two reaction energies (0.13 and 0.28 eV), whose searches probably found different products. The other 2 weren't compared. RPBE has no dispersion term, so can put a state that dispersion binds, as it does a large adsorbed molecule, far too high. The methods' agreement is therefore also counted without it. A value “on a cluster” is a hybrid's on the slab, corrected to the named method on a cluster that is cut from it, and so isn't independent of that hybrid's."], "members": [{"member": "to *Si (a back bond)", "note": "Its own record lists a doubt.", "r²SCAN+rVV10": -0.32, "CCSD(T) on a cluster": -0.27, "HSE06-D3(BJ)": -0.29, "rev-vdW-DF2": -0.28, "RPBE": 0.13, "ωB97M-V on a cluster": -0.39}, {"member": "to *SiH (a dimer bond)", "note": "Its own record lists a doubt.", "r²SCAN+rVV10": -1.0, "CCSD(T) on a cluster": -0.99, "HSE06-D3(BJ)": -0.97, "rev-vdW-DF2": -0.94, "RPBE": -0.49, "ωB97M-V on a cluster": -1.06}], "agreement": {"margin": 0.03, "all methods but CCSD(T) on a cluster and RPBE and ωB97M-V on a cluster": {"on_each_member's_sign": {"agree": 2, "disagree": 0}, "on_each_pair's_order": {"agree": 1, "disagree": 0}}, "all methods": {"on_each_member's_sign": {"agree": 1, "disagree": 1}, "on_each_pair's_order": {"agree": 1, "disagree": 0}}, "HSE06-D3(BJ) against r²SCAN+rVV10": {"on_each_member's_sign": {"agree": 2, "disagree": 0}, "on_each_pair's_order": {"agree": 1, "disagree": 0}, "mean_difference": 0.03, "mean_absolute_difference_as_percent_of_the_mean_size": 4.5, "mean_absolute_difference_in_changes_between_members_as_percent_of_their_mean_size": 0.0}, "rev-vdW-DF2 against r²SCAN+rVV10": {"on_each_member's_sign": {"agree": 2, "disagree": 0}, "on_each_pair's_order": {"agree": 1, "disagree": 0}, "mean_difference": 0.05, "mean_absolute_difference_as_percent_of_the_mean_size": 7.6, "mean_absolute_difference_in_changes_between_members_as_percent_of_their_mean_size": 2.9}, "CCSD(T) on a cluster against r²SCAN+rVV10": {"on_each_member's_sign": {"agree": 2, "disagree": 0}, "on_each_pair's_order": {"agree": 1, "disagree": 0}, "mean_difference": 0.03, "mean_absolute_difference_as_percent_of_the_mean_size": 4.5, "mean_absolute_difference_in_changes_between_members_as_percent_of_their_mean_size": 5.9}, "RPBE against r²SCAN+rVV10": {"on_each_member's_sign": {"agree": 1, "disagree": 1}, "on_each_pair's_order": {"agree": 1, "disagree": 0}, "mean_difference": 0.48, "mean_absolute_difference_as_percent_of_the_mean_size": 72.7, "mean_absolute_difference_in_changes_between_members_as_percent_of_their_mean_size": 8.8}, "ωB97M-V on a cluster against r²SCAN+rVV10": {"on_each_member's_sign": {"agree": 2, "disagree": 0}, "on_each_pair's_order": {"agree": 1, "disagree": 0}, "mean_difference": -0.065, "mean_absolute_difference_as_percent_of_the_mean_size": 9.8, "mean_absolute_difference_in_changes_between_members_as_percent_of_their_mean_size": 1.5}}}]}